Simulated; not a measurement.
{"case": "Li as an interstitial at the interface of SiO₂ on Si(001), graded model", "method": "The results below are calculated by density functional theory, and not measured. Each follows the name of its functional. The learned potential PET-MAD relaxed 231 starting structures. From its lowest, the roomiest holes and displacements of the best, r²SCAN in our DFT code (PAW, 500 eV, Gaussian smearing of 0.1 eV) relaxed 35 to 0.02 eV/Å on a shifted 3×3 k-mesh, and gave the listed sites' values on 6×6. The slab has a dipole correction. Its two ends are held, at the distance that PET-MAD's relaxation or else the clean cell gave, unless r²SCAN's stress across it was over 0.3 GPa and so reset that. HSE06, also in our DFT code, ran on the whole cell at r²SCAN's structures. Its value is its difference from r²SCAN on 3×3, added to r²SCAN's. Taking that on 2×2 instead moves the energies and shifts that are given by up to 0.04 eV. For the lower density, only each region's lowest site, and any undistorted rival of a distorted one, were relaxed again by r²SCAN in a wider cell, with spin where they had it and values on 2×2. The meshes leave a change of under about 0.03 eV between the densities unresolved. A site has spin only where a moment is given. Nothing has spin–orbit coupling.", "check_against_measurements": "This method failed its check against measurements: at Si/SiO₂, r²SCAN missed six segregation energies from silicon's interior by 0.46 eV (root mean square), binding all five donors and acceptors 0.4 to 0.5 eV too weakly, and HSE06 did no better. Four energies that involve the oxide's interior put the dopant 2.5 to 4.6 eV too high there, and five potential steps missed measured changes in the band offset, mostly at unknown densities of dopant, by 1.06 eV, against 0.64 eV for guessing no change. No measurement tested the offsets themselves, which site is lowest, or any interface but SiO₂ on Si and on SiC.", "numerical_checks": "In 13 cases at insulators, r²SCAN single points in VASP came within 0.06 eV of our DFT code's for one segregation energy each and any shift, and a finer k-mesh moved those by up to 0.03 eV. A longer search found one lower site for that energy, of N by 0.18 eV, and a form of Se in Si that only a dense sheet can take.", "limits": "This is one ordered interface at 0 K, with one dopant atom in each cell. It has no steps, dislocations, vacancies, clusters or second phases, which can dominate a real sample, and nothing tests whether so much of the dopant would dissolve.", "interface": "Calculated figures here are r²SCAN's, unless another method is named. The slab has 30 Å of Si(001), at r²SCAN's lattice constant (a = 5.444 Å), under 15 Å of SiO₂. The oxide is one small network of SiO₄ tetrahedra, of about 2.1 g/cm³ on average, which stands in for the glass but repeats with the cell. The middle of its widest cage is about 3.1 Å from the nearest atom. No bond dangles, and hydrogen closes both outer faces. The cell has four Si atoms that bond both to O and to the semiconductor, with which they are counted. They lie over 2.4 Å of height, and of them one has one O neighbour, two have two O neighbours and one has three O neighbours. One O atom bridges two of them. It is from 256 networks that were annealed by switching bonds under a model of springs. Of the denser ones with this bonding, the learned potential PET-MAD picked and annealed four of low energy, and r²SCAN's energies chose among those. A real interface has many local structures, and this is only one. It was relaxed in r²SCAN with its top free, and its outer atoms at both ends are held from then on. Two dozen coolings of 3 ps with PET-MAD, which began at 700 to 1900 K, all returned to it.", "definitions": "The segregation energy is that of the cell with Li on the lowest site found at the interface, less that with it on the lowest found in one side's interior, both as an interstitial. It is negative where the dopant prefers the interface, which reaches from about 3.1 Å under the boundary to 3.5 Å over it. The boundary is the height at which Si, below, meets SiO₂. The energies in sites count from that lowest site at the interface. Every cell is neutral and has one dopant, so in an interior too the dopants form a sheet. Its carriers can pass to the other side, 1 to 2 nm away, so that reference isn't a bulk crystal's at a set Fermi level. The shift, or potential step, is the rise that the dopant gives to the bands of SiO₂ against those of Si, from the electrostatic potential at each side's deep atoms. Li was also tried in place of O or Si, with DFT only where the potential put that near the lowest. Sites that replace different atoms are compared at the chemical potentials that the crystals Si and SiO₂ set, which is the oxygen-poor limit, with silica or germania in the quartz form.", "warnings": ["Some of these results are doubtful; see the notes after them."], "dopant_density_in_1e14_per_cm2": 1.69, "segregation_energy_eV": {"from the interior of Si": {"r2SCAN": -1.1, "HSE06": -1.04}, "from the interior of SiO₂": {"r2SCAN": null, "HSE06": null}}, "potential_step_eV": {"r2SCAN": -2.05, "HSE06": -2.08}, "lowest_site_at_the_interface": {"relaxed_in": "r2SCAN", "place": "the interface", "sort": "as an interstitial", "height_over_the_boundary_A": 1.2, "neighbours": "4 O at 1.90 to 2.22 Å"}, "partition_energy_eV": {"inside SiO₂ less inside Si": {"r2SCAN": null, "HSE06": null}}, "at_a_lower_density_in_r2SCAN": {"dopant_density_in_1e14_per_cm2": 0.42, "segregation_energy_eV": {"from the interior of Si": -1.38, "from the interior of SiO₂": null}, "potential_step_eV": -0.83, "neighbours_at_the_interface": "4 O at 1.95 to 2.26 Å"}, "sites": [{"relaxed_in": "r2SCAN", "place": "the interior of Si", "sort": "as an interstitial", "height_over_the_boundary_A": -13.4, "neighbours": "10 Si at 2.44 to 2.76 Å", "counts_as_the_interface": false, "energy_eV": {"r2SCAN": 1.1, "HSE06": 1.04}}, {"relaxed_in": "r2SCAN", "place": "the interface", "sort": "as an interstitial", "height_over_the_boundary_A": 0.8, "neighbours": "4 O at 1.91 to 2.11 Å", "counts_as_the_interface": true, "energy_eV": {"r2SCAN": 0.33}, "potential_step_eV": {"r2SCAN": -2.04}}, {"relaxed_in": "r2SCAN", "place": "the interface", "sort": "as an interstitial", "height_over_the_boundary_A": 1.2, "neighbours": "4 O at 1.90 to 2.22 Å", "counts_as_the_interface": true, "energy_eV": {"r2SCAN": 0.0, "HSE06": 0.0}, "potential_step_eV": {"r2SCAN": -2.05, "HSE06": -2.08}}, {"relaxed_in": "r2SCAN", "place": "the interface", "sort": "as an interstitial", "height_over_the_boundary_A": 3.0, "neighbours": "3 O at 1.95 to 2.14 Å", "counts_as_the_interface": true, "energy_eV": {"r2SCAN": 0.71}, "potential_step_eV": {"r2SCAN": null}}, {"relaxed_in": "r2SCAN", "place": "the interface", "sort": "as an interstitial", "height_over_the_boundary_A": 3.5, "neighbours": "4 O at 1.98 to 2.17 Å", "counts_as_the_interface": true, "energy_eV": {"r2SCAN": 0.97}, "potential_step_eV": {"r2SCAN": null}}, {"relaxed_in": "r2SCAN", "place": "the interior of SiO₂", "sort": "as an interstitial", "height_over_the_boundary_A": 9.3, "neighbours": "2 O at 2.01 to 2.08 Å", "moment_muB": {"r2SCAN": 0.7}, "counts_as_the_interface": false, "energy_eV": {"r2SCAN": 1.7}, "raises_the_upper_ends_levels_against_the_lowers_by_eV": {"r2SCAN": -2.33}}, {"relaxed_in": "r2SCAN", "place": "the interior of SiO₂", "sort": "as an interstitial", "height_over_the_boundary_A": 9.4, "neighbours": "2 O at 1.94 to 2.04 Å", "counts_as_the_interface": false, "energy_eV": {"r2SCAN": 1.59}, "raises_the_upper_ends_levels_against_the_lowers_by_eV": {"r2SCAN": -2.62}}], "change_in_an_electrons_potential_energy": {"about": "In r²SCAN, with the dopant on that lowest site: the median over the other atoms in slices of 4 Å, against the deep atoms of Si.", "height_over_the_boundary_A": [-29, -26, -22, -17, -13, -10, -7, -2, 2, 6, 10, 14], "eV": [0.01, 0.01, 0.0, -0.02, -0.06, -0.12, -0.25, -0.64, -1.78, -2.05, -2.05, -2.04]}, "why_null": ["For r²SCAN's segregation energy from SiO₂, HSE06's segregation energy from SiO₂, r²SCAN's partition energy, HSE06's partition energy and the lower density's energy from SiO₂: inside SiO₂ the dopant trades charge with Si, so that its energy there is largely that of charging the slab, and depends on its depth.", "For a shift in sites: the doped cell has a partly filled band or bent bands, so that the shift depends on where it's read."], "structures": {"about": "Cartesian positions in Å, both relaxed in r²SCAN. The doped one has the lowest site at the interface, and began from PET-MAD's relaxed structure. Atoms count from 1.", "cell": [[7.6995, 0.0, 0.0], [0.0, 7.6995, 0.0], [0.0, 0.0, 59.8779]], "boundary_z": 37.13, "held_atoms": [81, 82, 83, 84, 85, 86, 87, 88, 89, 90, 91, 92, 93, 94, 95, 96, 101, 103, 118, 119, 120, 121, 125, 127, 134, 141, 150, 156, 159], "clean": ["Si 2.568 6.388 47.371", "Si 4.030 1.431 51.737", "Si 6.597 5.967 43.542", "Si 6.561 5.600 51.780", "Si 5.787 2.005 34.659", "Si 5.857 5.680 34.618", "Si 1.823 2.038 34.635", "Si 1.973 5.717 34.680", "Si 5.777 3.834 33.173", "Si 5.808 0.004 33.382", "Si 1.896 0.014 33.392", "Si 1.933 3.883 33.189", "Si 3.851 3.862 31.847", "Si 3.850 0.024 32.026", "Si 0.005 7.698 31.972", "Si 0.009 3.863 31.849", "Si 3.856 1.898 30.569", "Si 3.845 5.834 30.579", "Si 0.018 1.902 30.561", "Si 7.693 5.812 30.549", "Si 5.783 1.913 29.209", "Si 5.764 5.813 29.202", "Si 1.937 1.907 29.198", "Si 1.928 5.809 29.204", "Si 5.772 3.861 27.868", "Si 5.777 0.014 27.820", "Si 1.929 0.007 27.816", "Si 1.933 3.859 27.865", "Si 3.853 3.858 26.494", "Si 3.854 0.010 26.463", "Si 0.002 0.010 26.465", "Si 0.002 3.861 26.503", "Si 3.851 1.941 25.117", "Si 3.854 5.776 25.119", "Si 0.001 1.944 25.123", "Si 0.002 5.775 25.122", "Si 5.777 1.939 23.759", "Si 5.778 5.777 23.758", "Si 1.925 1.939 23.759", "Si 1.927 5.778 23.760", "Si 5.777 3.857 22.392", "Si 5.778 0.008 22.403", "Si 1.926 0.008 22.404", "Si 1.927 3.858 22.393", "Si 3.852 3.857 21.034", "Si 3.852 0.007 21.042", "Si 0.002 0.007 21.040", "Si 0.002 3.857 21.033", "Si 3.852 1.929 19.677", "Si 3.851 5.783 19.677", "Si 0.002 1.930 19.676", "Si 0.002 5.783 19.676", "Si 5.776 1.929 18.315", "Si 5.776 5.781 18.315", "Si 1.927 1.929 18.315", "Si 1.927 5.781 18.315", "Si 5.776 3.855 16.956", "Si 5.776 0.005 16.953", "Si 1.927 0.005 16.953", "Si 1.927 3.855 16.956", "Si 3.851 3.854 15.594", "Si 3.851 0.004 15.593", "Si 0.001 0.004 15.593", "Si 0.001 3.854 15.595", "Si 3.851 1.929 14.233", "Si 3.851 5.778 14.233", "Si 0.001 1.929 14.233", "Si 0.001 5.778 14.233", "Si 5.776 1.928 12.872", "Si 5.776 5.777 12.872", "Si 1.926 1.928 12.872", "Si 1.926 5.777 12.872", "Si 5.775 3.852 11.512", "Si 5.775 0.002 11.512", "Si 1.926 0.002 11.512", "Si 1.926 3.852 11.512", "Si 3.850 3.850 10.153", "Si 3.850 0.000 10.153", "Si 0.001 0.000 10.153", "Si 0.001 3.850 10.153", "Si 3.850 1.925 8.796", "Si 3.850 5.775 8.796", "Si 0.000 1.925 8.796", "Si 0.000 5.775 8.796", "Si 5.775 1.925 7.435", "Si 5.775 5.775 7.435", "Si 1.925 1.925 7.435", "Si 1.925 5.775 7.435", "H 5.775 0.771 6.500", "H 5.775 3.079 6.500", "H 5.775 6.929 6.500", "H 5.775 4.621 6.500", "H 1.925 3.079 6.500", "H 1.925 0.771 6.500", "H 1.925 4.621 6.500", "H 1.925 6.929 6.500", "Si 0.177 2.586 46.601", "Si 3.782 2.265 35.870", "Si 1.968 2.787 40.351", "Si 0.054 5.089 35.896", "Si 3.562 6.149 51.914", "Si 5.222 1.011 42.719", "Si 6.892 2.528 52.227", "Si 1.234 5.495 49.870", "Si 0.532 6.769 38.531", "Si 7.414 2.028 38.225", "Si 2.135 0.528 42.471", "Si 7.648 2.681 35.967", "Si 1.035 5.633 41.309", "Si 4.875 1.760 39.806", "Si 5.565 3.366 44.715", "Si 3.322 1.233 48.821", "Si 3.211 3.492 46.707", "Si 3.588 7.570 38.010", "Si 0.654 2.492 49.526", "Si 0.760 7.583 45.197", "Si 3.961 5.340 35.943", "H 6.819 6.610 52.815", "H 3.142 5.327 53.054", "H 0.042 1.942 53.266", "H 2.922 2.355 52.011", "O 1.807 4.256 40.994", "O 3.630 0.902 42.907", "O 3.693 2.490 47.881", "O 3.697 7.689 52.402", "O 5.963 2.483 38.836", "O 7.405 2.079 50.753", "O 7.341 6.458 44.896", "O 5.580 4.763 43.894", "O 7.361 0.404 38.304", "O 3.516 2.643 39.888", "O 1.212 0.543 43.791", "O 2.082 7.198 38.421", "O 7.496 5.895 50.487", "O 1.323 6.080 48.367", "O 2.015 6.887 45.939", "O 6.767 3.418 45.792", "O 3.627 1.186 37.077", "O 0.258 6.149 39.990", "O 1.409 3.886 49.855", "O 2.456 6.091 50.737", "O 4.260 1.256 50.134", "O 0.161 1.038 46.144", "O 1.773 1.347 49.299", "O 3.419 5.029 47.173", "O 0.106 5.670 37.434", "O 1.650 3.222 46.357", "O 7.663 5.383 42.481", "O 4.461 0.262 39.309", "O 5.377 2.005 52.412", "O 2.099 6.760 41.785", "O 1.592 1.641 41.432", "O 5.844 7.239 42.902", "O 5.568 1.587 41.251", "O 5.809 2.067 43.785", "O 6.939 4.140 52.375", "O 3.506 7.542 48.014", "O 4.115 3.218 45.406", "O 4.997 5.633 51.344", "O 0.955 2.624 39.094", "O 4.197 6.286 37.255", "O 3.854 3.791 36.489", "O 7.491 2.657 48.172"], "doped": ["Si 2.566 6.392 47.366", "Si 4.029 1.431 51.736", "Si 6.617 5.964 43.547", "Si 6.561 5.600 51.780", "Si 5.771 1.978 34.670", "Si 5.799 5.660 34.695", "Si 1.803 1.991 34.706", "Si 1.902 5.678 34.768", "Si 5.747 3.828 33.229", "Si 5.778 -0.031 33.434", "Si 1.874 -0.026 33.469", "Si 1.894 3.848 33.271", "Si 3.812 3.822 31.915", "Si 3.818 -0.017 32.090", "Si -0.015 7.648 32.030", "Si -0.018 3.839 31.913", "Si 3.824 1.861 30.635", "Si 3.816 5.790 30.639", "Si -0.009 1.864 30.631", "Si 7.677 5.777 30.598", "Si 5.756 1.875 29.280", "Si 5.739 5.770 29.268", "Si 1.908 1.872 29.265", "Si 1.907 5.770 29.258", "Si 5.750 3.821 27.931", "Si 5.753 -0.023 27.889", "Si 1.906 -0.025 27.879", "Si 1.911 3.821 27.924", "Si 3.833 3.821 26.552", "Si 3.832 -0.022 26.525", "Si -0.022 -0.025 26.528", "Si -0.020 3.824 26.562", "Si 3.833 1.907 25.176", "Si 3.835 5.744 25.182", "Si -0.019 1.909 25.183", "Si -0.018 5.742 25.184", "Si 5.759 1.908 23.817", "Si 5.759 5.748 23.819", "Si 1.906 1.908 23.819", "Si 1.909 5.748 23.822", "Si 5.761 3.830 22.451", "Si 5.761 -0.021 22.460", "Si 1.910 -0.021 22.461", "Si 1.910 3.830 22.453", "Si 3.836 3.832 21.091", "Si 3.836 -0.018 21.098", "Si -0.013 -0.018 21.096", "Si -0.013 3.833 21.090", "Si 3.838 1.907 19.733", "Si 3.838 5.760 19.732", "Si -0.011 1.907 19.732", "Si -0.011 5.759 19.731", "Si 5.764 1.910 18.370", "Si 5.764 5.762 18.370", "Si 1.914 1.910 18.370", "Si 1.914 5.762 18.369", "Si 5.766 3.837 17.008", "Si 5.766 -0.013 17.007", "Si 1.916 -0.013 17.006", "Si 1.917 3.837 17.008", "Si 3.842 3.840 15.646", "Si 3.842 -0.010 15.644", "Si -0.008 -0.010 15.645", "Si -0.008 3.840 15.646", "Si 3.844 1.917 14.283", "Si 3.844 5.766 14.283", "Si -0.006 1.917 14.283", "Si -0.006 5.766 14.283", "Si 5.770 1.919 12.921", "Si 5.770 5.769 12.921", "Si 1.920 1.919 12.921", "Si 1.920 5.769 12.921", "Si 5.772 3.845 11.560", "Si 5.772 -0.005 11.560", "Si 1.922 -0.005 11.560", "Si 1.922 3.845 11.560", "Si 3.847 3.849 10.199", "Si 3.847 -0.001 10.199", "Si -0.002 -0.001 10.199", "Si -0.002 3.849 10.199", "Si 3.850 1.925 8.840", "Si 3.850 5.775 8.840", "Si 0.000 1.925 8.840", "Si 0.000 5.775 8.840", "Si 5.775 1.925 7.479", "Si 5.775 5.775 7.479", "Si 1.925 1.925 7.479", "Si 1.925 5.775 7.479", "H 5.775 0.771 6.544", "H 5.775 3.079 6.544", "H 5.775 6.929 6.544", "H 5.775 4.621 6.544", "H 1.925 3.079 6.544", "H 1.925 0.771 6.544", "H 1.925 4.621 6.544", "H 1.925 6.929 6.544", "Si 0.180 2.599 46.602", "Si 3.791 2.175 35.850", "Si 1.950 2.799 40.343", "Si -0.020 5.066 35.949", "Si 3.562 6.149 51.914", "Si 5.216 0.994 42.755", "Si 6.892 2.528 52.227", "Si 1.234 5.495 49.871", "Si 0.452 6.791 38.568", "Si 7.356 2.033 38.220", "Si 2.171 0.509 42.517", "Si 7.611 2.682 35.984", "Si 1.060 5.631 41.337", "Si 4.802 1.704 39.804", "Si 5.575 3.372 44.711", "Si 3.321 1.237 48.817", "Si 3.216 3.496 46.702", "Si 3.536 7.484 38.028", "Si 0.654 2.496 49.527", "Si 0.745 7.593 45.204", "Si 3.887 5.279 35.967", "H 6.819 6.610 52.815", "H 3.142 5.327 53.054", "H 0.042 1.942 53.266", "H 2.922 2.355 52.011", "O 1.855 4.264 41.010", "O 3.648 0.819 43.059", "O 3.696 2.497 47.879", "O 3.697 7.689 52.402", "O 5.860 2.522 38.851", "O 7.405 2.079 50.753", "O 7.317 6.471 44.918", "O 5.583 4.767 43.883", "O 7.243 0.425 38.483", "O 3.489 2.707 39.752", "O 1.179 0.546 43.787", "O 1.986 7.275 38.409", "O 7.496 5.895 50.487", "O 1.325 6.076 48.366", "O 2.004 6.895 45.937", "O 6.774 3.436 45.790", "O 3.756 1.045 37.068", "O 0.257 6.151 40.047", "O 1.412 3.886 49.864", "O 2.456 6.091 50.737", "O 4.257 1.257 50.132", "O 0.155 1.050 46.153", "O 1.771 1.351 49.293", "O 3.421 5.036 47.162", "O -0.020 5.690 37.513", "O 1.656 3.226 46.352", "O 7.713 5.355 42.532", "O 4.354 0.208 39.381", "O 5.377 2.005 52.412", "O 2.131 6.751 41.818", "O 1.737 1.644 41.452", "O 5.905 7.242 42.861", "O 5.434 1.611 41.278", "O 5.831 2.068 43.789", "O 6.939 4.140 52.375", "O 3.503 7.547 48.009", "O 4.124 3.220 45.402", "O 4.997 5.633 51.344", "O 0.842 2.643 39.188", "O 4.081 6.048 37.487", "O 3.869 3.700 36.610", "O 7.493 2.676 48.173", "Li 4.543 4.063 38.350"]}, "notes_on_the_results": {"warnings": ["The doped cell has a partly filled band. So its step includes the band bending in Si by any carriers that balance the dopant's charge, and isn't a change in the band offset.", "In r²SCAN the segregation energy from Si changes by −0.28 eV at the lower density, so the main value isn't a lone dopant's."]}, "run_times": ["r²SCAN relaxation in our DFT code, 38 runs (163 to 164 atoms): 84 to 1,593 s each on 16 vCPUs (AMD EPYC).", "search of the dopant's sites with the learned potential PET-MAD (163 atoms): 883 s on 16 vCPUs (AMD EPYC).", "r²SCAN single point in our DFT code, 15 runs (2 to 164 atoms): 4 to 309 s each on 16 vCPUs (AMD EPYC).", "r²SCAN single point in our DFT code, 4 runs (164 to 653 atoms): 261 to 489 s each on 32 vCPUs (AMD EPYC).", "HSE06 single point in our DFT code, 3 runs (163 to 164 atoms): 118 to 196 s each on 32 vCPUs (AMD EPYC).", "HSE06 single point in our DFT code, 3 runs (163 to 164 atoms): 116 to 178 s each on 16 vCPUs (AMD EPYC).", "HSE06 single point in our DFT code, 3 runs (163 to 164 atoms): 1,209 to 2,017 s each on 60 vCPUs (AMD EPYC, Intel Xeon).", "r²SCAN relaxation in our DFT code, 3 runs (652 to 653 atoms): 438 to 891 s each on 60 vCPUs (Intel Xeon).", "r²SCAN band edges of a bulk crystal in our DFT code, 2 runs (2 atoms): 4 to 5 s each on 16 vCPUs (AMD EPYC).", "HSE06 band edges of a bulk crystal in our DFT code (2 atoms): 6 s on 16 vCPUs (AMD EPYC)."]}